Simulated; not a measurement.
{"formula": "Hf5PtZn4", "space_group": "P4/mmm", "property": "electric field gradients and quadrupole couplings", "method": {"name": "r²SCAN", "program": "dft", "known_error": "These runs use's own PAW data, which differ from the ground state's."}, "notes": ["The gradients are for atoms at rest. Vzz is the tensor's principal value of largest size. A coupling is the size of eQVzz/h, for the isotope's tabulated quadrupole moment Q (Stone, IAEA, INDC(NDS)-0833, 2021). A site's number counts its element's sites in the structure's order.", "Spin–orbit coupling is left out, which can move the gradients at and beside Hf and Pt. In our tests it moved some heavy elements' by next to nothing, and Bi's in Bi₂Se₃ by over half.", "We haven't compared a gradient at Pt with measurement, so the known error doesn't cover it."], "caution": "Some of these results are doubtful; see the notes after them.", "structure": {"cell": {"a": 3.32, "c": 16.114}, "sites": [["Hf", "1a", 0, 0, 0], ["Hf", "2g", 0, 0, 0.1997], ["Hf", "2g", 0, 0, 0.4003], ["Pt", "1d", 0.5, 0.5, 0.5], ["Zn", "2h", 0.5, 0.5, 0.0997], ["Zn", "2h", 0.5, 0.5, 0.2978]], "relaxed_in": "r²SCAN", "starting_structure": "a calculated one from the Alexandria database"}, "values": {"sites": {"Hf1": {"Vzz_1e21_V_per_m2": -2.25, "asymmetry": 0.0, "isotope": "177Hf", "quadrupole_coupling_size_MHz": 183, "highest_NQR_line_MHz": 39.2}, "Hf2": {"Vzz_1e21_V_per_m2": -1.44, "asymmetry": 0.0, "isotope": "177Hf", "quadrupole_coupling_size_MHz": 117, "highest_NQR_line_MHz": 25.1}, "Hf3": {"Vzz_1e21_V_per_m2": null}, "Pt": {"Vzz_1e21_V_per_m2": -17.5, "asymmetry": 0.0, "Vzz_axis": "along c"}, "Zn1": {"Vzz_1e21_V_per_m2": 0.24, "asymmetry": 0.0, "isotope": "67Zn", "quadrupole_coupling_size_MHz": 0.705, "highest_NQR_line_MHz": 0.211}, "Zn2": {"Vzz_1e21_V_per_m2": 1.27, "asymmetry": 0.0, "isotope": "67Zn", "quadrupole_coupling_size_MHz": 3.75, "highest_NQR_line_MHz": 1.12}}}, "ground_state": {"method": "r²SCAN", "program": "dft", "energy_above_hull_meV_per_atom": 55, "magnetic_order": "none"}, "notes_on_the_results": {"notes": ["In 10²¹ V/m², Vzz comes out as +0.04 (asymmetry 0.00) at Hf3. That isn't given as a value, since it changes much with the k-points.", "By Löwdin's projections in the DFT code, Pt's d orbitals hold 8.88 electrons, and dxy + dx²−y² − (dxz + dyz)/2 − dz² is +0.01, with z along the axis of Vzz. These counts move charge from anions to cations, so they compare only between sites with like neighbours, and to about 0.03 electron. A positive imbalance makes Vzz more positive, but uneven p orbitals, which aren't counted, often outweigh it.", "The gradient at Pt is what is left of large parts that cancel.", "At Hf1, Hf2, Zn1 and Zn2, a coarser mesh of k-points may change the gradient by up to a quarter, or by 0.04 × 10²¹ V/m² where it is small."]}, "run_times": {"this_property": ["r²SCAN single point with electric field gradients (10 atoms, 2,352 k-points): 44 s on 4 vCPUs (AMD EPYC).", "r²SCAN single point with electric field gradients on a coarser k-mesh as a check (10 atoms, 1,024 k-points): 2.2 min on 4 vCPUs (Intel Xeon).", "r²SCAN single point (10 atoms, 484 k-points): 33 s on 4 vCPUs (Intel Xeon).", "Together these used 14 vCPU-minutes."]}}